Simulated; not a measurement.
{"formula": "CoGa2Se4", "space_group": "P-3m1", "property": "magnetic ground state among collinear orders", "method": {"name": "r²SCAN+rVV10", "program": "dft", "known_error": "On metals of V to Ni other than oxides and halides in our tests, it told rightly whether a magnet has a net moment or is an antiferromagnet in 82 of 96, made strong magnets' net moments 14% too large on average, and gave moments to 13 of 22 that have no magnetic order. Its competing phases and elements may have used any of our builds. Put on one zero, their energies agreed within 0.13 meV per atom in nine of ten, but about one magnetic run in fifty ended in another state."}, "notes": ["The moments are spins alone, and a site's is that within a sphere whose radius is about 0.4 of its atom's shortest bond.", "A label such as Se1 counts that element's sites, in the structure's order.", "The polarisation is averaged over about 0.1 eV.", "Without a U, r²SCAN+rVV10 can turn an insulating sulfide or selenide with moments into a metal, as r²SCAN did GaV₄S₈ in our tests, though most such metals had no gap in HSE06 either.", "r²SCAN+rVV10 can give a metal moments that are too large, or that the real one lacks, and can choose the wrong order."], "caution": "Some of these results are doubtful; see the notes after them.", "values": {"magnetic_order": "ferromagnetic", "kind_of_order_is_decided_in_this_method": false, "net_moment_μB_per_formula_unit": 1.0, "magnetisation_T": 0.075, "site_moments_μB": {"Co": 1.13, "Se1": -0.06}, "spin_polarisation_at_fermi_level_percent": 100, "whole_band_gap_of_the_insulating_spin_eV": 1.15, "list_of_orders": [{"order": "spins opposed in none of the Co–Co pairs at 3.76 Å, none at 6.51 Å and all at 12.63 Å", "energy_meV_per_magnetic_atom": -0.4}, {"order": "spins opposed in none of the Co–Co pairs at 3.76 Å, none at 6.51 Å and half at 12.63 Å", "energy_meV_per_magnetic_atom": -0.2}, {"order": "parallel spins", "energy_meV_per_magnetic_atom": 0}, {"order": "spins opposed in 1/3 of the Co–Co pairs at 3.76 Å, 2/3 at 6.51 Å and none at 12.63 Å", "energy_meV_per_magnetic_atom": 56}]}, "structure": {"cell": {"a": 3.76, "c": 12.634}, "sites": [["Co", "1a", 0, 0, 0], ["Ga", "2d", "1/3", "2/3", 0.2801], ["Se", "2d", "1/3", "2/3", 0.0931], ["Se", "2d", "1/3", "2/3", 0.6299]], "relaxed_in": "r²SCAN+rVV10", "starting_structure": "a calculated one, made by putting other elements into a structure from the Materials Project or the Crystallography Open Database and relaxing it with the learned potential PET-OMat"}, "ground_state": {"method": "r²SCAN+rVV10", "program": "dft", "energy_above_hull_meV_per_atom": 31}, "notes_on_the_results": {"notes": ["By their coarse meshes of k-points, the list's energies can be several meV off.", "The crystal lies 31 meV per atom above another structure of this formula, one built by analogy with a form of MnGa₂Se₄, in space group I-4.", "The magnetic order is undecided, since the lowest states are too close to rank with confidence. One of them has opposed spins and no net moment, and the values are for another.", "This is the lowest state found from 11 collinear starts. The list's distances and energies, per Co, are from rougher runs with fewer k-points, on the structure relaxed from parallel spins. With the two compared states relaxed and with the full k-points, the best other state lies within 0.1 meV per Co of it. The list leaves out further states, from +89 up.", "The Co ions lie on a symmetry axis and, by a rough count from the net moment, may have their d level partly filled, and no run started from a Jahn–Teller distortion that alternates from ion to ion. So r²SCAN+rVV10 could have missed a gap that needs such a distortion, or an order of the orbitals or charges.", "It is a half-metal, with its gap in the minority spin."]}}